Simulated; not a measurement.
{"property": "binding of a point defect to a dislocation", "host": "SiC", "host_structure": "zinc-blende", "dislocation": "Lomer edge dislocation", "burgers_vector": "1/2⟨110⟩, 3.08 Å long", "line": "⟨110⟩", "glide_plane": "{001}", "core": "C core", "form": "5/7 ring (rings as seen along the line)", "defect": "N in place of C", "series": ["Substitutes for C, and its vacancy, at the Lomer edge dislocation (C core) in 3C-SiC, by defect", "N in place of C at the dislocations of 3C-SiC, by dislocation"], "definition": "The defect's energy in the perfect crystal less that at its best place found at the core, each over the same cell without it, so that a positive value means attraction. The defect is defined by the atoms added and removed, and may take any shape. The main value has the Fermi level at the middle of each method's own gap, and on each side the charge that HSE06 makes stable there, among those found. The cores' own bands keep their filling.", "cell": "A periodic cell of 560 atoms, 12.3 Å long along the line, has two straight dislocations of opposite sign. Each lies 15 Å from the nearest other, and the cell was strained to cancel its mean stress, except along the line. The two cores are chemically unlike. One dislocation takes the defect.", "method": "Plane-wave PAW DFT in our DFT code, at 0 K, with no vibrations or spin–orbit coupling. Every run has a cutoff of 330 eV (the middle of its fade, and below the program's default for many elements) and Gaussian smearing of 0.01 eV. r²SCAN relaxed the structures, at its own lattice. The values in HSE06 and a dielectric-dependent r²SCAN hybrid (15.3% exact exchange, which is 1/ε∞ in r²SCAN) are single points on those. Each supercell's energy follows our DFT code's search for lower electronic states, magnetic ones included. The reference is a perfect supercell of 576 atoms with the same length along the line. Forces are under 0.02 eV/Å, at the k-point (¼, ¼, ¼). Charged cells have Kumagai and Oba's correction, with r²SCAN's static permittivity (a mean of 9.8), and the two cells are aligned by the potential at the atoms farthest from the cores. A charge counts only where our own test finds its carriers bound to the defect, and not spread through the cell or along a core. A carrier that only a hybrid's own relaxation would trap is missed.", "search": "At the core the learned potential PET-MAD made 55 relaxations, from unlike sites and from random leaps. At each charge of the main search another learned potential relaxed 35 starts. DFT relaxed 9 structures: the lowest of those and some sites picked for their strain or bonding, and at other charges its own lowest and some with a bond opened. The perfect crystal was searched likewise, with 3 in DFT.", "known_errors": "This kind of calculation missed its small check against measurements. In Si, r²SCAN binds neutral O 44% and neutral B 90% more strongly than measured, and neutral Au 53% more weakly, though measurements average over sites. A weaker check of sites, mostly against images of nitride alloys, passed with 9 of 10: in eight cases in GaN, AlN and diamond (four from one experiment) r²SCAN puts the solute on the observed side of the core, as its size alone would, and in GaN it picks the dislocation that gathers more Al, but not the one that gathers more Mg. Binding energies in other hosts, and the charge levels, are unchecked. In 15 repeats, a cell with 1.8 times the atoms changed r²SCAN's binding by 0.025 eV (3%) on average, and by up to 0.08 eV (20%) for a charged dopant in GaAs. In 5, a longer line changed it by 0.016 eV (1%) on average. In 29 random cases, two searches from different seeds, one twice as wide and neither with exchanges of atoms, gave main values within 0.05 eV in 25. For a vacancy and an interstitial in SiC they differed by 0.6 and 0.7 eV (19 and 66%). In 6 cases the energy at some charge differed by over 0.1 eV, so the other charges and the levels are less sure. On 67 bindings in 14 semiconductors, r²SCAN in VASP differed by 0.024 eV (2%) on average, and at most by 0.18 eV (43%), for Cu in InP. That leaves out five in which VASP ended in another spin state, and those in which it gave no value. In 58 tests of r²SCAN, PBEsol and RPBE on small cells, these settings gave forces within 0.5% of those at 600 eV with the default cores.", "doubts": ["Some of these results are doubtful; see the notes after them."], "charge": {"at_the_core": 1, "in_the_perfect_crystal": 1}, "binding_energy_eV": {"r²SCAN": 0.95, "HSE06": 0.98, "dielectric-dependent r²SCAN hybrid": 0.98}, "by_charge": {"+1": {"r²SCAN at the core": "4 Si at 1.79–1.84 Å, 0.0 μB", "r²SCAN in the perfect crystal": "4 Si at 1.91 Å, 0.0 μB", "binding_eV": {"r²SCAN": 0.95, "HSE06": 0.98}}, "0": {"r²SCAN at the core": "leaves electrons in a band", "r²SCAN in the perfect crystal": "leaves electrons in a band"}, "−1": {"r²SCAN at the core": "leaves electrons in a band", "r²SCAN in the perfect crystal": "leaves electrons in a band"}}, "charge_levels": {"about": "Transitions between the charges that count, in eV above the perfect crystal's valence edge, so with no shallow, hydrogen-like ones. HSE06 has only the charges that r²SCAN makes stable in or near its gap, at the core or in the crystal. The core's are given only within the window in which the clean core stays neutral, as judged by the clean array's bands and by opening a bond to trap two carriers.", "r²SCAN": {"crystal's_gap": 1.72, "in_the_perfect_crystal": "none found", "window": [0.34, 1.66], "at_the_core": "none found", "binding_eV_with_the_Fermi_level_at_the_window's_ends": [0.95, 0.95]}, "HSE06": {"crystal's_gap": 2.23, "in_the_perfect_crystal": "none found", "window": [0.34, 2.18], "at_the_core": "none found", "binding_eV_with_the_Fermi_level_at_the_window's_ends": [0.98, 0.98]}}, "structures_in_r²SCAN": {"about": "Of the main states. Atoms are given in Å from the guest, with z along the line, and at the core y normal to {001}. The crystal's nearest neighbours are 1.89 Å apart. A Löwdin charge depends on its basis, and suits only a comparison of the two places.", "clean_core": {"period_ang": 3.08, "in_6.16_ang_of_line": {"rings_of_3_4_5_or_7_atoms": {"5": 4, "7": 4}, "atoms_without_their_four_usual_neighbours": {"C bonded to 1 C and 3 Si": 4}}, "shortest_and_longest_bonds_ang": {"Si–C": [1.79, 2.07], "C–C": [1.64, 1.64]}, "least_and_greatest_bond_angle_deg": [92, 129]}, "at_the_core": {"ang_from_the_core's_middle": 2.7, "side": "the extra half-plane's (compressed)", "clean_site's_Voronoi_volume_percent_over_the_crystal's": -13.3, "clean_site's_neighbours": {"Si": 4}, "electron's_potential_energy_at_the_clean_site_over_the_far_atoms'_eV": 0.85, "nearest_atoms": "4 Si at 1.79–1.84 Å", "ang_off_its_site": 0.02, "host_atoms_that_moved_over_0.3_bonds": 0, "Lowdin_charge_e": -0.89, "moment_added_to_the_cell_muB": 0.0, "charge_correction_eV": 0.1, "atoms": ["N 0.00 0.00 0.00", "Si -1.30 -1.23 0.00", "Si 1.30 -1.23 0.00", "Si 0.00 0.99 -1.55", "Si 0.00 0.99 1.55", "C -0.82 -2.21 -1.53", "C -0.82 -2.21 1.53", "C 0.82 -2.21 -1.53", "C 0.82 -2.21 1.53", "C -2.82 -0.25 0.00", "C 2.82 -0.25 0.00", "C -1.52 1.95 1.52", "C -1.52 1.95 -1.52", "C 1.52 1.95 1.52", "C 1.52 1.95 -1.52", "C 0.00 0.02 -3.07", "C 0.00 0.02 3.07", "Si -1.54 2.99 0.00", "Si 1.54 2.99 0.00"]}, "in_the_perfect_crystal": {"nearest_atoms": "4 Si at 1.91 Å", "ang_off_its_site": 0.0, "host_atoms_that_moved_over_0.3_bonds": 0, "Lowdin_charge_e": -0.86, "moment_added_to_the_cell_muB": 0.0, "charge_correction_eV": 0.1, "atoms": ["N 0.00 0.00 0.00", "Si 0.00 -1.91 0.00", "Si 1.80 0.64 0.00", "Si -0.90 0.64 1.56", "Si -0.90 0.64 -1.56", "C -0.88 2.50 -1.53", "C 0.88 -2.50 -1.53", "C 0.88 -2.50 1.53", "C -0.88 2.50 1.53", "C 2.65 0.00 1.53", "C -2.65 0.00 1.53", "C 2.65 0.00 -1.53", "C -2.65 0.00 -1.53", "C 1.76 2.50 0.00", "C -1.77 -2.50 0.00", "C 0.00 0.00 3.06", "C 0.00 0.00 -3.06"]}}, "notes_on_the_results": {"doubts": ["So whatever happens over about 5 Å from a core may owe more to the cell than to a lone dislocation."]}, "run_times": ["r²SCAN relaxation of the host alone in the dipole's cell, with a search for lower electronic states, in our DFT code (560 atoms): 261 s on 16 vCPUs (AMD EPYC).", "a search of a defect's sites and shapes, with the learned potential PET-MAD, 2 runs (560 to 576 atoms): 255 to 288 s each on 16 vCPUs (AMD EPYC, Intel Xeon).", "r²SCAN relaxation of the defect in the dipole's cell, with a search for lower electronic states, in our DFT code, 6 runs (560 atoms): 287 to 539 s each on 16 vCPUs (AMD EPYC, Intel Xeon).", "relaxations with a learned potential, and not DFT, 6 runs (560 to 576 atoms): 4 to 12 s each on one shared H100.", "r²SCAN relaxation of the defect in the dipole's cell, with a search for lower electronic states, in our DFT code, 3 runs (560 atoms): 21 to 31 s each on one H100.", "HSE06 single point of the defect in the dipole's cell, with a search for lower electronic states, in our DFT code (560 atoms): 30 s on one H100.", "HSE06 single point of the host alone in the dipole's cell, with a search for lower electronic states, in our DFT code (560 atoms): 32 s on one H100.", "r²SCAN relaxation of carriers that the clean core traps, in the dipole's cell, with a search for lower electronic states, in our DFT code, 2 runs (560 atoms): 290 to 336 s each on 16 vCPUs (AMD EPYC).", "dielectric-dependent r²SCAN hybrid single point of the defect in the dipole's cell, with a search for lower electronic states, in our DFT code (560 atoms): 39 s on one H100.", "dielectric-dependent r²SCAN hybrid single point of the host alone in the dipole's cell, with a search for lower electronic states, in our DFT code (560 atoms): 39 s on one H200.", "r²SCAN relaxation of the host alone in the perfect supercell, with a search for lower electronic states, in our DFT code (576 atoms): 245 s on 16 vCPUs (AMD EPYC).", "r²SCAN relaxation of the defect in the perfect supercell, with a search for lower electronic states, in our DFT code, 3 runs (576 atoms): 257 to 796 s each on 16 vCPUs (AMD EPYC).", "HSE06 single point of the defect in the perfect supercell, with a search for lower electronic states, in our DFT code (576 atoms): 30 s on one H200.", "HSE06 single point of the host alone in the perfect supercell, with a search for lower electronic states, in our DFT code (576 atoms): 29 s on one H200.", "dielectric-dependent r²SCAN hybrid single point of the defect in the perfect supercell, with a search for lower electronic states, in our DFT code (576 atoms): 43 s on one H200.", "dielectric-dependent r²SCAN hybrid single point of the host alone in the perfect supercell, with a search for lower electronic states, in our DFT code (576 atoms): 36 s on one H200."]}